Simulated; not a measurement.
{"formula": "BiCmV2O8", "space_group": "I-4m2", "property": "Bader charges", "method": {"name": "r²SCAN, with Bader's analysis of the density", "program": "our DFT code", "known_error": "In our tests on over 100 crystals, our DFT code's and VASP's mean charges of an element differed by 0.01 e in the median, and by about 0.3 e at most, in perchlorates, where our DFT code's match a calculation with all the electrons."}, "notes": ["A Bader charge is not an oxidation state: in a salt it's usually smaller, and in an alloy it also counts how the atoms share the space.", "Our own script averages the atoms' charges, and gives any maximum of the density on a bond between two like atoms of a non-metal or metalloid to those atoms.", "The values leave out spin–orbit coupling.", "The remaining notes are on the crystal's structure and ground state.", "Nearly all the compounds of Cm from which the hull is built are copies of like elements' compounds, so a missing competing phase is likelier than usual.", "With spin–orbit coupling a gap in r²SCAN is usually too narrow, so it needn't be nearer the real one than the gap without.", "r²SCAN can choose the wrong magnetic order, or give one to a crystal that really has none."], "caution": "The crystal's structure or ground state is in some doubt; see the notes after the results.", "structure": {"cell": {"a": 7.305, "c": 6.425}, "sites": [["Bi", "2a", 0, 0, 0], ["Cm", "2c", 0, 0.5, 0.25], ["V", "2b", 0, 0, 0.5], ["V", "2d", 0, 0.5, 0.75], ["O", "8i", 0.1812, 0, 0.6692], ["O", "8i", 0.3196, 0, 0.0802]], "relaxed_in": "r²SCAN", "starting_structure": "a calculated one, made by putting other elements into a structure from the Materials Project or the Crystallography Open Database, with its cell estimated from like compounds, by learned potentials and a fit to DFT's volumes"}, "values": {"mean_charges_e": {"Bi": 2.16, "Cm": 2.24, "V": 2.26, "O": -1.11}, "mean_basin_volumes_Å3": {"Bi": 16.2, "Cm": 16.4, "V": 7.5, "O": 15.5}}, "ground_state": {"method": "r²SCAN", "program": "our DFT code", "energy_above_hull_meV_per_atom": 2, "magnetic_order": "ferromagnetic", "kind_of_order_is_decided_in_this_method": false}, "notes_on_the_results": {"notes": ["The remaining notes are on the crystal's structure and ground state.", "The magnetic order is undecided, since the lowest states are too close to rank with confidence.", "The gap depends on the order: in r²SCAN and on the same k-points, another state, with opposed spins and no net moment, has a gap that is 0.17 eV wider.", "Without spin–orbit coupling, a wide gap in r²SCAN of an oxide of Bi is typically within about 10% of the measured edge of absorption."]}, "run_times": {"this_property": ["Our DFT code, r²SCAN single point with Bader charges (12 atoms, 256 k-points, spin-polarised): 43 s on 4 vCPUs (AMD EPYC)."]}}